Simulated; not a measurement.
{"material": "amorphous CaMgO₂ on monolayer MoS₂", "family": "amorphous insulators on monolayer channels", "design": {"channel": "MoS2", "host": "Ca", "guest": "Mg", "share": 0.5, "nitrogen": 0}, "what": "one periodic stack of amorphous CaMgO₂ and monolayer MoS₂, with two interfaces", "formula": "Ca33Mg33Mo12H8O70S24", "method": "A stack is periodic, with one perfect trigonal prismatic sheet of 12 formula units between the two faces of a film of the insulator. The film was melted and quenched alone by the learned potential PET-MAD, with every mass set to 25 u, and four hydrogens on each face, which extra anions balance (two H₂O in an oxide). Restraints kept it within 21 Å, the anions apart, and each hydrogen on an anion near its face. That potential, with D3's dispersion, laid the sheet on the film and set the stack's height. Then r²SCAN+rVV10 relaxed its atoms for up to about eight steps at Γ, and r²SCAN at one other k-point lined up the sheet and the film's middle by the potentials at their atoms. The insulator's edges are medians over 6 cells of the glass alone, which PET-MAD quenched and r²SCAN relaxed. They are from PBE0 with 1/ε∞ of exact exchange, in one snapshot of PET-MAD's zero-point and 300 K vibrations. The sheet is cut from the 2H crystal, as r²SCAN+rVV10 relaxes that. Its edges are the free sheet's in HSE06, each moved as spin–orbit coupling moves r²SCAN's. The code is our DFT code, but for the crystal, the spin–orbit shifts and the glass's ε∞, which are VASP's.", "check_against_measurements": {"summary": "This method failed its check, against 20 barriers for holes by photoemission on MoS₂ and WS₂ of one or more layers. A change of insulator was 1.31 eV off (root mean square), where 0.5 was allowed and predicting no change gives 1.28. The values were 1.0 eV off, and the worst, one each of TiO₂ and ZnO, 2.5 eV. Three changes of channel on silica were 0.95 eV off, against 0.57. Six conduction edges by internal photoemission were from 0.4 eV too low to 1.4 eV too high. These figures are from before hydrogen was tethered to the anions in the melt. The channel's gap, which the barrier for electrons subtracts, is unchecked, as are the density, the permittivity and the bonds.", "properties": {}}, "caveats": ["The barriers rest on the dipoles of the film's faces, which the potential and the assumed amount of hydrogen set, and the standard errors leave that out. The potential feels no long-range field, and nothing keeps a film unpolarised. So a stack's barriers are for the film's middle, between faces whose own can differ by 2 eV. An insulator that is grown on a sheet may meet it quite differently, and its screening of the sheet's gap isn't included.", "A stack has a gap if r²SCAN gives it over 0.3 eV at its one k-point. The others are averaged in, and the mean is unsound if they are the majority.", "By our own rule, a cell is partly crystallised if its cations' strongest Bragg peak is over half a perfect crystal's. Glassy ones have 0.15 to 0.4 of it, and some lie between.", "The hybrid's gaps of these glasses can miss those of real films by about 2 eV either way. Silica's is 9.9 eV against a measured 8.9 (Afanas'ev and Stesmans, 2000).", "The quick quench leaves defects in some films, such as molecules of water, or silicon with under four anions."], "this_stack": {"electron_barrier_ev": 3.11, "hole_barrier_ev": 0.075, "r2scan_gap_at_one_k_point_ev": 0.763}, "mean_of_all_stacks": {"electron_barrier_ev": 3.368, "hole_barrier_ev": -0.182, "percent_with_a_gap": 50.0}, "partly_crystallised": false, "strongest_bragg_peak_of_the_cations": 0.149, "closest_pair_across_without_hydrogen": {"atoms": "S–O", "angstrom": 2.82}, "hydrogens_on_no_anion": 0, "oxygens_with_two_or_more_hydrogens": 0, "quench_ps": 15.3, "structure_from_learned_potential": {"lattice_angstrom": [[11.0, 0.0, 0.0], [-5.5, 9.526, 0.0], [0.0, 0.0, 25.191]], "sites_fractional": [["Mo", 0.1587, 0.6951, 0.0615], ["S", 0.8226, 0.36, 0.0008], ["S", 0.8223, 0.3611, 0.1233], ["Mo", 0.3247, 0.0263, 0.0629], ["S", 0.9898, 0.6945, 0.0008], ["S", 0.9922, 0.6924, 0.1244], ["Mo", 0.1569, 0.1934, 0.0636], ["S", 0.8229, 0.8624, 0.0039], ["S", 0.8247, 0.8605, 0.1261], ["Mo", 0.325, 0.5272, 0.0628], ["S", 0.9881, 0.1901, 0.002], ["S", 0.9913, 0.1948, 0.1252], ["Mo", 0.4914, 0.8615, 0.0633], ["S", 0.1585, 0.5259, 1.0], ["S", 0.1601, 0.5303, 0.1223], ["Mo", 0.4913, 0.3606, 0.0639], ["S", 0.1572, 0.0269, 0.0016], ["S", 0.1583, 0.0267, 0.125], ["Mo", 0.6574, 0.6924, 0.0646], ["S", 0.3238, 0.3607, 0.0028], ["S", 0.3229, 0.3613, 0.1252], ["Mo", 0.8232, 0.0277, 0.0648], ["S", 0.4929, 0.6949, 0.002], ["S", 0.4895, 0.6938, 0.1254], ["Mo", 0.6575, 0.1928, 0.0634], ["S", 0.3265, 0.8623, 0.0002], ["S", 0.3235, 0.8599, 0.1246], ["Mo", 0.8236, 0.5275, 0.0626], ["S", 0.4927, 0.1932, 0.0024], ["S", 0.4905, 0.1924, 0.1252], ["Mo", 0.991, 0.8599, 0.0637], ["S", 0.6569, 0.5271, 0.0015], ["S", 0.6586, 0.5265, 0.1258], ["Mo", 0.99, 0.3597, 0.062], ["S", 0.6592, 0.0279, 0.0021], ["S", 0.6566, 0.0274, 0.1259], ["O", 0.2366, 0.4119, 0.5262], ["Mg", 0.5156, 0.4785, 0.3197], ["O", 0.6138, 0.9633, 0.4143], ["O", 0.8321, 0.7959, 0.8894], ["O", 0.9888, 0.7756, 0.6342], ["O", 0.5898, 0.1975, 0.8245], ["Mg", 0.1324, 0.7163, 0.5008], ["Ca", 0.977, 0.0889, 0.6519], ["Ca", 0.5297, 0.7117, 0.4318], ["O", 0.1148, 0.0861, 0.454], ["O", 0.9717, 0.2668, 0.593], ["Mg", 0.8263, 0.5693, 0.3043], ["Ca", 0.4878, 0.5147, 0.5536], ["Mg", 0.9916, 0.8886, 0.5766], ["Mg", 0.341, 0.3744, 0.8554], ["Ca", 0.6272, 0.3443, 0.6282], ["O", 0.1949, 0.5407, 0.6498], ["O", 0.268, 0.867, 0.5549], ["O", 0.0266, 0.2625, 0.7169], ["Ca", 0.3025, 0.2418, 0.6316], ["Ca", 0.1156, 0.6452, 0.3677], ["O", 0.5533, 0.4522, 0.4807], ["Ca", 0.7502, 0.6631, 0.6763], ["Mg", 0.3942, 0.6336, 0.6604], ["Ca", 0.3832, 0.9128, 0.4312], ["Ca", 0.0171, 0.9468, 0.2752], ["O", 0.3243, 0.7211, 0.4772], ["O", 0.3241, 0.9449, 0.6859], ["O", 0.6297, 0.4068, 0.2753], ["Ca", 0.222, 0.0401, 0.3772], ["O", 0.3943, 0.7216, 0.7303], ["O", 0.1007, 0.6665, 0.7416], ["O", 0.2374, 0.9281, 0.7928], ["Ca", 0.163, 0.4999, 0.736], ["Mg", 0.3042, 0.2279, 0.2775], ["O", 0.4429, 0.4835, 0.6518], ["O", 0.1486, 0.8317, 0.431], ["O", 0.043, 0.5118, 0.4467], ["O", 0.9435, 0.2279, 0.3703], ["Mg", 0.1736, 0.3773, 0.2418], ["O", 0.8658, 0.224, 0.8483], ["O", 0.2117, 0.6784, 0.8569], ["Ca", 0.0765, 0.8718, 0.7119], ["O", 0.5568, 0.0346, 0.5268], ["Ca", 0.584, 0.927, 0.6917], ["Mg", 0.6689, 0.8041, 0.6007], ["O", 0.4907, 0.8079, 0.6155], ["O", 0.0503, 0.5728, 0.5624], ["Mg", 0.8724, 0.1789, 0.7682], ["O", 0.7658, 0.8843, 0.6774], ["Ca", 0.1711, 0.7315, 0.628], ["O", 0.0417, 0.704, 0.2906], ["Ca", 0.1718, 0.3352, 0.3514], ["O", 0.7216, 0.3108, 0.4449], ["Ca", 0.4544, 0.429, 0.7391], ["Mg", 0.0969, 0.5913, 0.2475], ["O", 0.5886, 0.7608, 0.3361], ["O", 0.1365, 0.2531, 0.8898], ["O", 0.8972, 0.5455, 0.831], ["Mg", 0.7638, 0.7734, 0.5157], ["O", 0.1334, 0.084, 0.5819], ["Ca", 0.731, 0.6138, 0.8288], ["Mg", 0.7647, 0.7605, 0.3542], ["O", 0.3779, 0.2832, 0.3518], ["Mg", 0.2253, 0.5226, 0.4653], ["O", 0.3169, 0.2367, 0.794], ["Mg", 0.0792, 0.7239, 0.8155], ["Mg", 0.6678, 0.1136, 0.4628], ["O", 0.7784, 0.784, 0.4381], ["O", 0.8339, 0.3455, 0.7513], ["Ca", 0.9075, 0.0439, 0.8742], ["Mg", 0.6541, 0.0601, 0.8379], ["Ca", 0.9038, 0.3477, 0.6627], ["Mg", 0.6341, 0.2041, 0.7365], ["O", 0.4207, 0.1408, 0.4443], ["O", 0.2852, 0.7355, 0.2317], ["Ca", 0.2642, 0.0497, 0.5149], ["O", 0.7129, 0.6522, 0.5876], ["Ca", 0.4435, 0.0307, 0.6071], ["Ca", 0.3703, 0.1101, 0.851], ["Mg", 0.1398, 0.4556, 0.5824], ["O", 0.1464, 0.4908, 0.3029], ["Mg", 0.9924, 0.868, 0.441], ["Mg", 0.8977, 0.3536, 0.4063], ["O", 0.0038, 0.3942, 0.2188], ["Ca", 0.6049, 0.29, 0.3634], ["O", 0.5001, 0.2606, 0.706], ["O", 0.9462, 0.7569, 0.5141], ["O", 0.1078, 0.1925, 0.2718], ["Mg", 0.7919, 0.8558, 0.7563], ["Ca", 0.7534, 0.092, 0.5701], ["Mg", 0.5737, 0.2882, 0.5048], ["O", 0.2543, 0.4542, 0.8061], ["Mg", 0.8959, 0.5503, 0.7419], ["O", 0.572, 0.7404, 0.5237], ["Ca", 0.8816, 0.2765, 0.2951], ["O", 0.8573, 0.1672, 0.4857], ["O", 0.3945, 0.2729, 0.9069], ["O", 0.6388, 0.8914, 0.8673], ["O", 0.3681, 0.4428, 0.2671], ["O", 0.616, 0.6538, 0.7609], ["O", 0.8042, 0.7334, 0.2741], ["Ca", 0.9035, 0.3827, 0.5162], ["Ca", 0.0502, 0.1772, 0.5233], ["O", 0.8454, 0.9465, 0.5655], ["O", 0.6718, 0.1543, 0.6498], ["O", 0.3509, 0.8329, 0.3433], ["O", 0.7424, 0.4111, 0.5514], ["Mg", 0.8733, 0.6014, 0.5827], ["Mg", 0.1263, 0.1849, 0.7634], ["Mg", 0.4452, 0.8206, 0.5373], ["O", 0.6872, 0.5519, 0.364], ["Mg", 0.3289, 0.1039, 0.7358], ["Ca", 0.8695, 0.0356, 0.415], ["Mg", 0.5616, 0.925, 0.3415], ["O", 0.6691, 0.0475, 0.762], ["Ca", 0.3569, 0.3243, 0.4406], ["O", 0.6346, 0.1149, 0.3072], ["Ca", 0.3797, 0.6565, 0.2903], ["Ca", 0.4572, 0.6865, 0.8126], ["O", 0.8578, 0.4323, 0.3439], ["O", 0.9358, 0.0364, 0.7878], ["O", 0.4403, 0.2244, 0.57], ["O", 0.8223, 0.5041, 0.6668], ["Ca", 0.0884, 0.4261, 0.8678], ["O", 0.5202, 0.5668, 0.8707], ["O", 0.2519, 0.0305, 0.285], ["O", 0.8851, 0.7322, 0.7576], ["O", 0.1679, 0.1062, 0.7002], ["Mg", 0.2553, 0.8579, 0.279], ["O", 0.9688, 0.9206, 0.3621], ["Mg", 0.2956, 0.8213, 0.745], ["Mg", 0.7881, 0.3444, 0.8279], ["O", 0.3272, 0.4979, 0.4078], ["Mg", 0.6306, 0.7413, 0.909], ["Ca", 0.7618, 0.5511, 0.4471], ["H", 0.9629, 0.3655, 0.1841], ["H", 0.6104, 0.3887, 0.2381], ["H", 0.7232, 0.7121, 0.2532], ["H", 0.5784, 0.1108, 0.2772], ["H", 0.4785, 0.3388, 0.9249], ["H", 0.175, 0.2393, 0.9221], ["H", 0.884, 0.7735, 0.9145], ["H", 0.247, 0.7292, 0.8896]]}, "structure_after_r2scan": {"lattice_angstrom": [[11.0, 0.0, 0.0], [-5.5, 9.526, 0.0], [0.0, 0.0, 25.191]], "sites_fractional": [["Mo", 0.1238, 0.7193, 0.0659], ["S", 0.787, 0.3827, 0.0058], ["S", 0.7909, 0.3852, 0.1298], ["Mo", 0.2892, 0.0499, 0.0674], ["S", 0.9545, 0.7168, 0.005], ["S", 0.9578, 0.7186, 0.1291], ["Mo", 0.122, 0.2162, 0.0663], ["S", 0.7868, 0.884, 0.0062], ["S", 0.7886, 0.8831, 0.1298], ["Mo", 0.2893, 0.551, 0.0672], ["S", 0.9531, 0.2149, 0.0047], ["S", 0.9546, 0.2132, 0.1273], ["Mo", 0.4549, 0.8837, 0.0678], ["S", 0.1229, 0.5501, 0.0041], ["S", 0.1244, 0.5557, 0.1271], ["Mo", 0.4555, 0.3837, 0.0689], ["S", 0.1231, 0.0499, 0.0046], ["S", 0.1219, 0.0501, 0.1292], ["Mo", 0.6211, 0.7158, 0.0681], ["S", 0.2913, 0.3847, 0.0059], ["S", 0.2851, 0.3828, 0.1298], ["Mo", 0.7861, 0.0489, 0.0675], ["S", 0.456, 0.7175, 0.0052], ["S", 0.454, 0.7166, 0.1303], ["Mo", 0.6225, 0.2168, 0.0692], ["S", 0.2912, 0.8859, 0.0045], ["S", 0.2879, 0.8822, 0.1299], ["Mo", 0.7893, 0.5509, 0.0679], ["S", 0.4584, 0.2176, 0.0076], ["S", 0.4541, 0.2158, 0.1311], ["Mo", 0.9555, 0.8839, 0.0671], ["S", 0.6217, 0.5488, 0.0061], ["S", 0.6229, 0.5508, 0.1307], ["Mo", 0.9561, 0.3839, 0.0664], ["S", 0.6208, 0.0517, 0.0058], ["S", 0.6212, 0.0487, 0.1306], ["O", 0.2486, 0.4067, 0.5245], ["Mg", 0.5295, 0.476, 0.3169], ["O", 0.6302, 0.9562, 0.4109], ["O", 0.8311, 0.7968, 0.8956], ["O", 0.9986, 0.7601, 0.6306], ["O", 0.5789, 0.1913, 0.8383], ["Mg", 0.1485, 0.7091, 0.4972], ["Ca", 0.986, 0.0814, 0.6504], ["Ca", 0.5427, 0.7057, 0.4298], ["O", 0.1269, 0.0786, 0.4528], ["O", 0.9839, 0.2589, 0.5925], ["Mg", 0.8375, 0.562, 0.3006], ["Ca", 0.4953, 0.5034, 0.5509], ["Mg", 0.0044, 0.8812, 0.5752], ["Mg", 0.3282, 0.3818, 0.8557], ["Ca", 0.6392, 0.3489, 0.6238], ["O", 0.2028, 0.5304, 0.6498], ["O", 0.2846, 0.8597, 0.5517], ["O", 0.0311, 0.253, 0.7194], ["Ca", 0.3146, 0.2287, 0.6319], ["Ca", 0.1343, 0.6463, 0.3662], ["O", 0.5674, 0.4442, 0.4788], ["Ca", 0.7693, 0.6575, 0.6741], ["Mg", 0.4034, 0.6232, 0.6591], ["Ca", 0.4009, 0.9113, 0.4285], ["Ca", 0.0297, 0.9379, 0.2738], ["O", 0.3411, 0.7168, 0.4725], ["O", 0.3285, 0.9283, 0.6825], ["O", 0.639, 0.4005, 0.2718], ["Ca", 0.236, 0.037, 0.3752], ["O", 0.4085, 0.7126, 0.7293], ["O", 0.1108, 0.6546, 0.7445], ["O", 0.2518, 0.9291, 0.7892], ["Ca", 0.1782, 0.4929, 0.7382], ["Mg", 0.316, 0.2235, 0.2743], ["O", 0.4538, 0.4733, 0.6517], ["O", 0.1643, 0.8272, 0.4278], ["O", 0.0575, 0.5089, 0.4435], ["O", 0.9643, 0.2267, 0.3691], ["Mg", 0.1861, 0.3739, 0.2393], ["O", 0.8536, 0.2115, 0.8499], ["O", 0.1629, 0.6875, 0.8756], ["Ca", 0.0879, 0.8549, 0.7076], ["O", 0.5712, 0.03, 0.5235], ["Ca", 0.5995, 0.915, 0.6923], ["Mg", 0.6775, 0.7912, 0.599], ["O", 0.5032, 0.8007, 0.6148], ["O", 0.0656, 0.5651, 0.559], ["Mg", 0.8696, 0.1689, 0.7706], ["O", 0.7823, 0.8751, 0.6794], ["Ca", 0.187, 0.724, 0.6239], ["O", 0.0573, 0.7041, 0.2879], ["Ca", 0.191, 0.3357, 0.349], ["O", 0.7368, 0.3032, 0.4412], ["Ca", 0.4778, 0.4191, 0.7374], ["Mg", 0.1068, 0.5855, 0.2475], ["O", 0.6008, 0.7488, 0.3312], ["O", 0.1192, 0.2617, 0.8944], ["O", 0.8949, 0.5279, 0.8318], ["Mg", 0.7753, 0.7661, 0.5135], ["O", 0.1467, 0.0753, 0.5809], ["Ca", 0.7418, 0.6086, 0.8347], ["Mg", 0.7792, 0.754, 0.3528], ["O", 0.3877, 0.2794, 0.3486], ["Mg", 0.2391, 0.517, 0.4632], ["O", 0.3145, 0.2499, 0.7931], ["Mg", 0.0751, 0.728, 0.8142], ["Mg", 0.6862, 0.1066, 0.4599], ["O", 0.7917, 0.7772, 0.4356], ["O", 0.8315, 0.3299, 0.7518], ["Ca", 0.9052, 0.0488, 0.8765], ["Mg", 0.6402, 0.0511, 0.8401], ["Ca", 0.9199, 0.3445, 0.6628], ["Mg", 0.6451, 0.1942, 0.7238], ["O", 0.4321, 0.1353, 0.4408], ["O", 0.2931, 0.7305, 0.2241], ["Ca", 0.2786, 0.0432, 0.5132], ["O", 0.721, 0.637, 0.5869], ["Ca", 0.4593, 0.0239, 0.6055], ["Ca", 0.3594, 0.1133, 0.8496], ["Mg", 0.1514, 0.4468, 0.5816], ["O", 0.1682, 0.4918, 0.2995], ["Mg", 0.0067, 0.8609, 0.4392], ["Mg", 0.9133, 0.3525, 0.402], ["O", 0.0109, 0.3911, 0.2189], ["Ca", 0.6184, 0.2841, 0.3598], ["O", 0.5011, 0.2427, 0.7015], ["O", 0.9576, 0.7493, 0.512], ["O", 0.1174, 0.1875, 0.267], ["Mg", 0.8133, 0.8454, 0.7577], ["Ca", 0.7662, 0.0841, 0.5684], ["Mg", 0.5869, 0.278, 0.5022], ["O", 0.2586, 0.4913, 0.8185], ["Mg", 0.903, 0.5355, 0.7459], ["O", 0.5828, 0.7304, 0.5223], ["Ca", 0.8945, 0.2612, 0.2934], ["O", 0.8722, 0.1575, 0.4848], ["O", 0.3577, 0.2627, 0.9104], ["O", 0.6262, 0.8833, 0.8714], ["O", 0.3824, 0.4386, 0.2623], ["O", 0.6358, 0.6446, 0.7638], ["O", 0.8175, 0.7281, 0.2711], ["Ca", 0.919, 0.3741, 0.5129], ["Ca", 0.0645, 0.1701, 0.5226], ["O", 0.8558, 0.9356, 0.566], ["O", 0.6845, 0.1459, 0.6488], ["O", 0.3679, 0.8283, 0.3376], ["O", 0.7579, 0.4021, 0.5488], ["Mg", 0.8892, 0.597, 0.5761], ["Mg", 0.1217, 0.1632, 0.7613], ["Mg", 0.4575, 0.8136, 0.5347], ["O", 0.7019, 0.5448, 0.3612], ["Mg", 0.3346, 0.0854, 0.7322], ["Ca", 0.8901, 0.0331, 0.4132], ["Mg", 0.5781, 0.9172, 0.3382], ["O", 0.6573, 0.0406, 0.7633], ["Ca", 0.3709, 0.3172, 0.4383], ["O", 0.6511, 0.105, 0.3032], ["Ca", 0.3959, 0.6543, 0.2845], ["Ca", 0.4797, 0.6873, 0.8109], ["O", 0.8718, 0.4239, 0.338], ["O", 0.9342, 0.0277, 0.7914], ["O", 0.4533, 0.2179, 0.5678], ["O", 0.8255, 0.4906, 0.6715], ["Ca", 0.0738, 0.4441, 0.869], ["O", 0.5264, 0.5607, 0.8747], ["O", 0.2659, 0.0273, 0.2806], ["O", 0.9128, 0.7339, 0.7645], ["O", 0.1693, 0.0871, 0.6997], ["Mg", 0.2709, 0.8563, 0.275], ["O", 0.9839, 0.9163, 0.3599], ["Mg", 0.3066, 0.8117, 0.744], ["Mg", 0.7747, 0.3275, 0.8276], ["O", 0.3421, 0.4921, 0.4063], ["Mg", 0.6297, 0.7378, 0.9113], ["Ca", 0.7754, 0.5436, 0.4446], ["H", 0.9539, 0.3624, 0.1876], ["H", 0.6156, 0.3835, 0.2348], ["H", 0.7304, 0.7121, 0.256], ["H", 0.5944, 0.1028, 0.2736], ["H", 0.4484, 0.3342, 0.9229], ["H", 0.1789, 0.247, 0.9189], ["H", 0.8896, 0.7799, 0.9195], ["H", 0.254, 0.7532, 0.8894]]}, "definitions": "The barrier for holes is the channel's valence edge less the insulator's, and that for electrons is the insulator's conduction edge less the channel's. By our own rule, the glass's valence edge passes over one filled level for every 20 anions, which in oxides usually puts it 0.2 to 0.7 eV under the highest, and with nitrogen can put it further. Its conduction edge passes over up to as many empty levels that are spread over fewer than ten atoms.", "run_times": ["r²SCAN and HSE06 on the channel in our DFT code, 2 runs (3 to 12 atoms): 8 to 30 s each on 16 vCPUs (AMD EPYC, Intel Xeon).", "melt, quench and vibrations of the glass with PET-MAD, 6 runs (120 atoms): 2,224 to 3,639 s each on 4 vCPUs (AMD EPYC).", "r²SCAN relaxation of the glass in our DFT code, 6 runs (120 atoms): 100 to 439 s each on 16 vCPUs (AMD EPYC, Intel Xeon).", "levels of the glass in our DFT code, once with HSE06 and twice with dielectric-dependent PBE0, 6 runs (120 atoms): 294 to 620 s each on 16 vCPUs (AMD EPYC).", "melt and quench of the film with PET-MAD, 16 runs (144 atoms): 1,894 to 3,994 s each on 4 vCPUs (AMD EPYC).", "relaxation of the sheet on the film with PET-MAD and D3, 16 runs (180 atoms): 524 to 746 s each on 4 vCPUs (AMD EPYC).", "r²SCAN+rVV10 relaxation of the stack in our DFT code, 16 runs (180 atoms): 77 to 166 s each on 16 vCPUs (AMD EPYC)."]}